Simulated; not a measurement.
{"formula": "LuVO4", "space_group": "I4_1/amd", "property": "the electronic and static permittivities, Born charges and optical vibrations at Γ", "method": {"name": "the dielectric response, starting from the crystal as relaxed in revPBE+D3", "program": "our DFT code", "run_in": "revPBE+D3", "as_run": ["Our DFT code calculated the response to a field and the vibrations at Γ by perturbation theory in revPBE+D3, for the relaxed crystal."], "by_quantity": ["birefringence: revPBE+D3, of the electrons alone, at long wavelengths; in size", "refractive index: revPBE+D3, of the electrons alone, at long wavelengths"], "in_general": "Perturbation theory gives the electronic permittivity and, except in most magnets, the Born charges. Where it can't take the ground state's functional, another stands in. Harmonic vibrations give the ions' part. Against measurements, r²SCAN's electronic permittivity was typically 5% off (HSE06's 2%), at worst 31% high or 66% low, and the top frequency 3%. Across 120 crystals, r²SCAN's static permittivity was typically 4% off below 20, and 21% above. Our DFT code gives the electrons' response and force constants. A repeat uses VASP. Our own scripts take slopes where runs give only forces or Berry phases, impose symmetry and sum rules, find the modes, and apply Gonze and Lee's formulas."}, "notes": ["Our DFT code calculated the response to a field and the vibrations at Γ by perturbation theory in revPBE+D3, for the relaxed crystal."], "values": {"electronic_permittivity": 4.37, "static_permittivity": 12.6, "refractive_index": 2.09, "birefringence": 0.186, "lowest_optical_vibration_at_Γ_in_cm⁻¹": 80, "highest_vibration_at_Γ_without_the_longitudinal_shift_in_cm⁻¹": 898, "highest_vibration_at_Γ_with_the_longitudinal_shift_in_cm⁻¹": 943}, "structure": {"origin_choice": 2, "cell": {"a": 7.045, "c": 6.249}, "sites": [["Lu", "4a", 0, 0.75, 0.125], ["V", "4b", 0, 0.25, 0.375], ["O", "16h", 0, 0.0622, 0.2003]], "relaxed_in": "revPBE+D3", "starting_structure": "a measured one from the Crystallography Open Database"}, "notes_on_the_results": {"notes": ["Electronic permittivity ε∞, with the ions held: 4.10 in the plane of a and b and 4.89 along c, with a mean of 4.37. Well below the gap and above the vibrations, the mean gives a refractive index of 2.090, and the birefringence is 0.186, with the higher index for a field along c.", "Born charges in e, as means over directions: Lu +4.39, V +3.79 (principal values +3.37, +3.37 and +4.63), O −2.05 (principal values −3.90, −1.45 and −0.78).", "Static permittivity, with the ions free and the cell held: 10.0 in the plane of a and b and 17.8 along c, with a mean of 12.6. Of the 8.25 that the ions add to the mean, 3.70 comes from the vibration at 176 cm⁻¹ (kinetic energy 51% O, 37% Lu and 12% V), 2.34 from that at 175 cm⁻¹ (37% O, 33% Lu and 31% V) and 1.02 from that at 780 cm⁻¹ (68% O and 32% V). The polar vibrations' mean frequency, weighted by what each adds and taken over inverse squares, is 198 cm⁻¹.", "Optical vibrations at Γ, without the longitudinal shift, run from 80 to 898 cm⁻¹, and number 33. The lowest one's kinetic energy is 100% O, and the highest one's 100% O. With the field that a long polar wave brings, the highest frequency in any direction is 943 cm⁻¹, and that vibration's kinetic energy is 67% O and 33% V."]}, "run_times": {"this_calculation": ["Our DFT code, revPBE+D3 DFPT Γ-point phonons, permittivity and Born charges with their ground state (12 atoms, 5×5×5 k-mesh, 5×5×5 k-mesh for the density and further k-points of its own for the field's response): 13 s on 16 vCPUs (AMD EPYC)."]}}